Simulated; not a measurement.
{"formula": "Bi4Si3O12", "space_group": "I-43d", "property": "core-level shift in X-ray photoemission", "of": {"line": "Bi 4f", "reference": "bismuth, in space group 166"}, "method": {"name": "r²SCAN without spin–orbit coupling, with a core electron taken out of one atom in a supercell of 38 atoms, and the valence electrons relaxed (ΔSCF). Our own script subtracts the reference crystal's result", "program": "VASP 6.6.1, with our DFT code and pydefect 0.10.1 for a charged supercell's images", "known_error": "In our tests on 16 lines of oxides with a gap, 11 shifts were 0.4 to 1.5 eV above the measured ones, by 1.1 on average, and the others, which were Ti's and those of the narrow-gap Bi₂O₂Se, were up to 0.8 below them."}, "notes": ["The hole leaves the supercell charged. The screening part includes a correction of +0.65 eV for its periodic images, with the electrons' permittivity of 3.9 that our DFT code gives in r²SCAN.", "Counted from the valence band's top, as the known error's measurements of such crystals are too, a shift tells as much of that top as of the atom's charge. Counted from the Fermi level, as most spectra are, the line would lie higher by up to that top's real distance from the conduction band. The top is r²SCAN's, whose error differs between kinds of state, so a small shift between two crystals with unlike tops may be the functional's.", "A positive shift is a higher binding energy than the reference's. The initial-state part is from the level's depth in the ground state, and the screening part is positive where the hole is screened less well than in the reference. Satellites, vibrations and surfaces are left out.", "The level's depth is from the crystal's own cell, and the screening part from two runs of the supercell with the same settings, with the hole and without. There the hole's atom is a species of its own, and the others may have softer PAW files.", "The reference was calculated at its measured structure.", "The remaining notes are on the crystal's structure and ground state.", "With spin–orbit coupling a gap in r²SCAN is usually too narrow, so it needn't be nearer the real one than the gap without."], "caution": "Some of these results are doubtful; see the notes after them.", "structure": {"cell": {"a": 10.312}, "sites": [["Bi", "16c", 0.0839, 0.0839, 0.0839], ["Si", "12a", 0.375, 0, 0.25], ["O", "48e", 0.0379, 0.1178, 0.6904]], "relaxed_in": "r²SCAN", "starting_structure": "a measured one from the Crystallography Open Database"}, "values": {"binding_energy_from_the_valence_band_top_eV": 157.41, "binding_energy_shift_eV": 0.41, "initial_state_part_eV": -1.23, "screening_part_eV": 1.64, "counted_from": "the valence band's top", "reference_counted_from": "the Fermi level"}, "ground_state": {"method": "r²SCAN", "program": "our DFT code", "energy_above_hull_meV_per_atom": 0, "magnetic_order": "none"}, "notes_on_the_results": {"notes": ["In the supercell of the reference, bismuth, the hole raises the Fermi level by 0.3 eV, so these energies may all be too low by up to that much.", "The remaining notes are on the crystal's structure and ground state.", "The ground state's band edges weren't searched for again with spin–orbit coupling, so its gap with that may be too wide.", "Without spin–orbit coupling, a wide gap in r²SCAN of an oxide of Bi is typically within about 10% of the measured edge of absorption."]}, "run_times": {"this_property": ["Our DFT code, r²SCAN DFPT permittivity and Born charges with their ground state (38 atoms, 3×3×3 k-mesh, 3×3×3 k-mesh for the density and further k-points of its own for the field's response): 31 s on 16 vCPUs (AMD EPYC).", "pydefect, image-charge correction: 1 s on 4 vCPUs (AMD EPYC).", "Its runs, timed or not, include those on its reference."]}}